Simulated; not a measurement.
{"formula": "RbRhUS3", "space_group": "Cmcm", "property": "plasma frequency and Fermi velocity", "method": {"name": "r²SCAN", "program": "The DFT code and BoltzTraP2 26.3.1", "known_error": "In our tests on 28 metals, its plasma frequencies missed the measured ones by 13% in the median and were mostly too high, most of all in the magnets Fe and FeSn, at 1.7 and 2.6 times the measured."}, "notes": ["BoltzTraP2 interpolated the bands from 513 irreducible k-points. The sums over the Fermi surface are at 300 K, without spin–orbit coupling. The plasma frequency is Drude's, unscreened. All electrons are taken to have one mean free path λ, which isn't calculated. Correlations that make electrons heavier are left out.", "In reality an actinide's 5f bands are much changed by spin–orbit coupling and by correlation, which are left out, so these figures are only a rough guide wherever those bands reach the Fermi level.", "These are the figures of the magnetic order that is given, and can change much with that order.", "The remaining notes are on the crystal's structure and ground state.", "A partly filled 5f shell has several states in r²SCAN, and a calculation can end in one that is up to 0.1 eV per atom above the lowest, with another gap and another ranking of the magnetic orders.", "The ground state's moments on uranium are the spins alone, without the orbital moments that spin–orbit coupling brings. The real moments on uranium, and their order, may be quite different, or they may vanish.", "r²SCAN puts the filled 5f levels of uranium too high and the empty ones too low, which can close a gap.", "r²SCAN can give a metal moments that are too large, or that the real one lacks, and can choose the wrong order."], "caution": "Some of these results are doubtful; see the notes after them.", "structure": {"cell": {"a": 3.752, "b": 15.052, "c": 10.239}, "sites": [["Rb", "4c", 0, 0.2588, 0.25], ["Rh", "4c", 0, 0.5347, 0.25], ["U", "4a", 0, 0, 0], ["S", "4c", 0, 0.9445, 0.25], ["S", "8f", 0, 0.3767, 0.5535]], "relaxed_in": "r²SCAN", "starting_structure": "a calculated one from the Alexandria database"}, "values": {"plasma_frequency_eV": 1.49, "rms_fermi_velocity_1e5_m_per_s": 2.59, "resistivity_times_mean_free_path_1e-16_ohm_m2": 69.1, "lowest_plasma_frequency_eV": 0.08, "highest_plasma_frequency_eV": 2.54, "resistivity_times_mean_free_path_along_best_axis_1e-16_ohm_m2": 23.8, "resistivity_times_mean_free_path_along_worst_axis_1e-16_ohm_m2": null}, "ground_state": {"method": "r²SCAN", "program": "dft", "energy_above_hull_meV_per_atom": 18, "magnetic_order": "antiferromagnetic", "kind_of_order_is_decided_in_this_method": false}, "notes_on_the_results": {"notes": ["The plasma frequency is 2.54 eV along a, 0.42 along c and 0.08 along b, with a root mean square of 1.49. On their own k-mesh, these sums have 0.30 states per eV and atom at the Fermi level.", "The resistivity times λ is 23.8 × 10⁻¹⁶ Ω m² along a, 762 along c and 13000 along b, with a harmonic mean of 69.1. A product of over 999 isn't given as a value, since it is only rough, and the k-mesh's noise can make it far too low.", "A plasma frequency under 0.2 eV may be mostly the k-mesh's noise.", "Its free electrons move almost only along one direction. Such a metal often opens a gap by a Peierls distortion, which needs a larger cell or less symmetry than the relaxation allows.", "The remaining notes are on the crystal's structure and ground state.", "The magnetic order is undecided, since the lowest states are too close to rank with confidence.", "Spin–orbit coupling takes the ground state's density of states at the Fermi level from 0.33 to 0.40 per eV per atom."]}, "run_times": {"this_property": ["r²SCAN single point with band energies, 5 runs (12 atoms, 320 k-points, spin-polarised): from 24 s (bands at 241 k-points) to 59 s (bands at 80 k-points) on 16 vCPUs, summing to 3.2 min.", "BoltzTraP2, band interpolation and Boltzmann transport, 3 runs (12 atoms, 14 bands): from 4 s (513 irreducible k-points) to 6 s (241 irreducible k-points) on 4 vCPUs (Intel Xeon), summing to 15 s.", "Together these used 53 vCPU-minutes."]}}